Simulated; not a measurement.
{"formula": "Sr2WO5", "space_group": "Pnma", "property": "band gap under pressure", "method": {"name": "r²SCAN, from cells of slightly less and more volume with the shape and atoms relaxed, at 0 K", "program": "dft", "known_error": "In our tests of r²SCAN on nine mostly stiff crystals without moments, the gap's dE/d ln V was on average 1.0 eV from the measured one and its dE/dP 7 meV per GPa, though a soft crystal's error per GPa can be many times that."}, "notes": ["The slopes leave out spin–orbit coupling, which can change them.", "The remaining notes are on the crystal's structure and ground state.", "A real form can lie above another if it is made at high pressure or temperature. DFT can also misrank two forms, as r²SCAN puts rutile above anatase, and hcp Co above bcc.", "In a wide-gap oxide of Ti, V, Nb, Ta, Mo or W, the gap in r²SCAN is typically 0 to 15% below the measured edge of absorption, by our tests."], "caution": "Some of these results are doubtful; see the notes after them.", "values": {"gap_slope_with_pressure_meV_per_GPa": 9.2, "gap_slope_with_log_volume_eV": -0.93, "least_direct_gap_slope_with_log_volume_eV": -1.06, "hydrostatic_bulk_modulus_GPa": 102}, "structure": {"cell": {"a": 7.209, "b": 5.548, "c": 10.945}, "sites": [["Sr", "4c", 0.0211, 0.25, 0.2166], ["Sr", "4c", 0.3172, 0.25, 0.9149], ["W", "4c", 0.3124, 0.25, 0.5644], ["O", "4a", 0, 0, 0], ["O", "4c", 0.2271, 0.25, 0.3955], ["O", "4c", 0.4594, 0.25, 0.7042], ["O", "8d", 0.1604, 0.0021, 0.61]], "relaxed_in": "r²SCAN", "starting_structure": "a calculated one from the Materials Project"}, "ground_state": {"method": "r²SCAN", "program": "dft", "energy_above_hull_meV_per_atom": 13, "band_gap_eV": 3.34, "band_gap_with_spin_orbit_eV": 3.3, "magnetic_order": "none"}, "notes_on_the_results": {"notes": ["With 2% less and more volume (steps of 0.02 in ln V), and the shape and atoms relaxed, the pressure changes by +2.14 and −1.92 GPa, which is a bulk modulus of 102 GPa. Each 1% of volume changes a by 0.47%, b by 0.28% and c by 0.25%.", "The r²SCAN gap changes by +19 meV when squeezed and by −19 meV when stretched, so dE/d ln V is −0.93 eV and dE/dP is 9.2 meV per GPa.", "The least direct gap changes by +21 meV when squeezed and by −21 meV when stretched, so its dE/d ln V is −1.06 eV and its dE/dP is 10.4 meV per GPa.", "A slope of under 1 eV in the volume is within the method's error, so even its sign is unsure.", "The remaining notes are on the crystal's structure and ground state.", "The crystal lies 13 meV per atom above another structure of this formula, one from our own calculations in space group C2/m."]}, "run_times": {"this_property": ["r²SCAN relaxation in a fixed cell, 8 runs (32 atoms, 96 k-points): from 50 s (5 steps) to 2.9 min (7 steps) on 16 vCPUs, summing to 15 min.", "r²SCAN single point with band energies, 3 runs (32 atoms, 24 k-points, bands at 29 k-points): 8 to 17 s each on 16 vCPUs, summing to 39 s.", "Together these used 4.2 vCPU-hours."]}}